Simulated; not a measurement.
{"formula": "BaSrPd4In2", "space_group": "P-6m2", "property": "optical response and colour of a metal", "method": {"name": "r²SCAN", "program": "dft", "known_error": "In our tests on 21 metals, its reflectance near 633 nm missed the measured one by 4 percentage points in the median, but by 19 to 28 in copper, TiN and AuAl₂, and in an earlier test by 38 in VN."}, "notes": ["The spectrum is that of independent particles, without local fields or spin–orbit coupling. The free electrons' damping isn't calculated, but taken as 0.1 eV. The transitions between bands are smeared by 0.1 eV, and their lifetimes, which would smooth peaks and dips, are left out.", "A reflectance is a flat surface's at normal incidence, and the colour is that of its mirror reflection in daylight. They and ε are means over polarisations. The film is free-standing and has that mean ε, and the sunlight is AM1.5G. The sphere is far smaller than the wavelength, and a value for a range is a mean over photon energy. The dip is the lowest clear local minimum from 390 to 750 nm, and its place is only rough.", "The lowest plasmon is taken as the first energy at which ε₁ rises through zero with an ε₂ under 2, or under 5 if that zero is sharp. The strongest peak of energy loss can lie far higher. Over 8 eV ε₁ often grazes zero, so the plasmon can be many eV wide, and another zero could have counted. Its energy hasn't been tested against measurement."], "structure": {"cell": {"a": 4.644, "c": 10.673}, "sites": [["Ba", "1a", 0, 0, 0], ["Sr", "1d", "1/3", "2/3", 0.5], ["Pd", "2g", 0, 0, 0.3048], ["Pd", "2h", "1/3", "2/3", 0.2135], ["In", "2i", "2/3", "1/3", 0.2597]], "relaxed_in": "r²SCAN", "starting_structure": "a calculated one from the Open Quantum Materials Database"}, "values": {"unscreened_plasma_energy_of_free_electrons_eV": 5.12, "least_unscreened_plasma_energy_over_polarisations_eV": 2.84, "polarisation_of_plasmon_and_onset": "across c", "lowest_plasmon_eV": 9.19, "interband_onset_eV": null, "reflectance_percent": {"450 nm": 41, "550 nm": 50, "633 nm": 54, "650 nm": 54}, "permittivity_at_633_nm": {"ε1": -3.7, "ε2": 7.9}, "dip_in_reflectance": {"wavelength_nm": 440, "reflectance_percent": 40}, "interband_ε2": {"0.5 eV": 49, "0.75 eV": 17, "1 eV": 9.1, "1.25 eV": 5.8, "1.5 eV": 4.5, "2 eV": 7.4, "3 eV": 6.4, "5 eV": 4.3}, "plasmonic_quality_−ε1/ε2_at_633_nm": 0.47, "colour_CIELAB": {"L*": 76, "a*": 0, "b*": 9, "C*": 9}, "sunlight_absorbed_by_an_opaque_piece_percent": 38, "daylight_through_a_10_nm_film_percent": 49, "width_of_hyperbolic_range_eV": 0.0, "absorption_of_a_small_sphere_in_water_um2_per_um3": {"400 to 700 nm": 31, "700 to 1350 nm": 7.3}, "mean_interband_ε2_from_800_to_2500_nm": 13}, "ground_state": {"method": "r²SCAN", "program": "dft", "energy_above_hull_meV_per_atom": 16, "magnetic_order": "none"}, "notes_on_the_results": {"notes": ["The free electrons' plasma energy is 5.12 eV (5.9 across c and 2.8 along c). The plasmon is given for light polarised across c, where the crystal conducts best. That polarisation's ε₁ first rises through zero at 6.21 eV, but with an ε₂ of 2.1 that is too damped to count as a plasmon. With such a loss a zero counts only if its width is under a fifth of its energy, and this one's width is 2.41 eV. The lowest zero that is sharp, or has little loss, is the plasmon at 9.19 eV.", "Up to 8 eV, the mean ε₂ of the transitions between bands has local peaks of 7.4 at 2.0 eV and 3.3 at 7.4 eV. For light polarised across c, the ε₂ of the transitions between bands is already over 1 at 0.3 eV, the lowest energy that is looked at, so no onset is given. A clear window, in which it stays under 1 just above the plasmon, is looked for only where the plasmon lies under 5 eV.", "At 633 nm, by axis, ε is −7.7 + 7.7i across c and 4.4 + 8.2i along c. Depending on the polarisation, it reflects 65% across c and 33% along c, a contrast of 32 points.", "Between 0.5 and 5 eV, a small sphere of it in water absorbs with its most prominent peak at 4.08 eV, where its cross-section for each volume is 100 μm² per μm³ and ε is −2.3 + 3.1i for the polarisation that absorbs most. The sphere's plasmon needs ε₁ near −3.5 and a small ε₂.", "From 1.35 eV to 4.01 eV, ε₁ is negative for one polarisation and positive for another, and that is the widest of several such stretches. But to count as hyperbolic it has to be larger in size than ε₂ in both, and no such range is 0.05 eV wide. Within that stretch it comes nearest at 1.80 eV, where ε is −8.0 + 7.0i across c and 4.5 + 7.3i along c."]}, "run_times": {"this_property": ["r²SCAN single point with independent-particle optics (8 atoms, 400 k-points, 147 bands, k·p interpolation between the k-points): 1.7 min on 4 vCPUs (AMD EPYC)."]}}